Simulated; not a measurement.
{"formula": "TlYI4", "space_group": "C2/m", "property": "one free layer's structure and bands, and the energy to peel it off the crystal", "method": {"name": "r²SCAN+rVV10, with HSE06 for the gap that is marked so", "program": "dft", "known_error": "In our tests its exfoliation energies lay within the wide scatter of measurements for three crystals and 35% under the one measurement for a fourth, the gaps of 11 monolayers were on average a fifth narrower than tunnelling spectra give on a substrate (which itself narrows them), and the ionisation energies of three dichalcogenides were within 0.15 eV of the usual values on a substrate, so that with the narrow gaps their affinities came out 0.4 to 0.6 eV too large, while wide-gap BN's ionisation energy was 1.5 eV too small. Those tests were all without HSE06."}, "notes": ["X lies along the layer's a, and Y along its b.", "The layer's other figures leave out spin–orbit coupling.", "The shortest contact between the crystal's layers is I–I.", "The layer was relaxed with about 14 Å of vacuum between its images, keeping its symmetry, and wasn't tested for distortions or unstable vibrations. Its cell is converged to about 0.3% by its stress, with any steps made between relaxations in fixed cells.", "The space group and the ground state are the bulk crystal's, as are the sizes of the errors in the later notes, though their warnings about the method hold for the layer too.", "The remaining notes are on the crystal's structure and ground state.", "The gap of a halide in r²SCAN+rVV10 is typically 25 to 35% too narrow, by our tests.", "With spin–orbit coupling a gap in r²SCAN+rVV10 is usually too narrow, so it needn't be nearer the real one than the gap without."], "caution": "Some of these results are doubtful; see the notes after them.", "structure": {"free_layer": {"layer_group_in_its_standard_setting": "p2/m11", "cell": {"a": 4.435, "b": 8.54, "gamma": 90.0}, "columns": ["element", "x", "y", "height_Å"], "atoms": [["Tl", 0.0, 0.0, 0.0], ["Y", 0.5, 0.5, 0.0], ["I", 0.5, 0.7769, -1.805], ["I", 0.0, 0.3551, -1.742], ["I", 0.0, 0.6449, 1.742], ["I", 0.5, 0.2231, 1.805]], "relaxed_in": "r²SCAN+rVV10"}, "bulk_crystal": {"cell": {"a": 13.949, "b": 4.427, "c": 8.564, "beta": 103.54}, "sites": [["Tl", "2a", 0, 0, 0], ["Y", "2d", 0, 0.5, 0.5], ["I", "4i", 0.1259, 0, 0.4002], ["I", "4i", 0.3652, 0, 0.1732]], "relaxed_in": "r²SCAN+rVV10", "starting_structure": "a calculated one from the Alexandria database"}}, "values": {"exfoliation_energy_meV_per_Å2": 10.7, "exfoliation_energy_meV_per_atom": 68, "layer_band_gap_eV": 2.21, "layer_gap_is_direct": null, "layer_least_direct_gap_eV": 2.21, "layer_least_direct_gap_at": "Y", "layer_band_gap_hse06_eV": 2.69, "layer_band_gap_with_spin_orbit_eV": 2.06, "layer_ionisation_energy_eV": 6.09, "layer_electron_affinity_eV": 3.87, "layer_magnetic_order": "none", "layer_thickness_between_outermost_nuclei_Å": 3.61, "layer_strain_when_freed_percent": {"least": -0.3, "greatest": 0.2}, "layer_spacing_in_the_crystal_Å": 6.78, "shortest_contact_between_layers_Å": 4.13}, "ground_state": {"method": "r²SCAN+rVV10", "program": "dft", "energy_above_hull_meV_per_atom": 43, "magnetic_order": "none"}, "notes_on_the_results": {"notes": ["The layer's gap comes out indirect, with its valence top at Y and its conduction bottom at Γ, but by under 0.1 eV, too little for the method to settle.", "In HSE06, by the DFT code, at the same positions and without spin–orbit coupling, the layer's gap is 2.69 eV, direct or nearly so. The crystal's gap in HSE06 is 2.46 eV.", "In the DFT code's r²SCAN+rVV10, the layer's gap is 2.06 eV with spin–orbit coupling and 2.21 eV without."]}, "run_times": {"this_property": ["r²SCAN+rVV10 single point, 12 runs (6 atoms): from 10 s (60 k-points) to 27 s (15 k-points, cell with vacuum) on 4 vCPUs (Intel Xeon), summing to 3.4 min.", "r²SCAN+rVV10 relaxation in a fixed cell, 4 runs (6 atoms, 15 k-points, cell with vacuum): from 20 s to 32 s (both of those: 4 steps) on 4 vCPUs (Intel Xeon), summing to 1.9 min.", "r²SCAN+rVV10 single point with band energies, 2 runs (6 atoms, 15 k-points, bands at 53 k-points, cell with vacuum): 12 to 30 s each on 16 vCPUs (Intel Xeon).", "r²SCAN+rVV10 single point with band energies, 2 runs (6 atoms, 15 k-points, bands at 31 k-points, cell with vacuum): 49 to 59 s each on 4 vCPUs (Intel Xeon).", "HSE06 single point with band energies (6 atoms, 18 k-points, bands at 2 k-points): 24 s on 32 vCPUs (Intel Xeon).", "HSE06 single point with band energies (6 atoms, 36 k-points, bands at 2 k-points): 17 s on 16 vCPUs (Intel Xeon).", "r²SCAN+rVV10+SOC single point with band energies, 2 runs (6 atoms, 15 k-points, cell with vacuum): 14 s (bands at 13 k-points) and 18 s (with a search for the band edges over many further k-points) on 16 vCPUs (Intel Xeon).", "Together these used 65 vCPU-minutes."]}}